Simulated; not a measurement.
{"formula": "RbK3(SeO3)2", "space_group": "P-3", "property": "refractive index and optical absorption", "method": {"name": "r²SCAN by independent particles, moved to HSE06's gap, without excitons, local fields, phonons or spin–orbit coupling", "program": "dft", "known_error": "In our tests on 54 crystals with direct gaps over 1.2 eV, it missed the refractive index measured below the gap by 3% on average, while Abbe numbers were about a quarter too high, and absorption near the edge was often only half the measured."}, "notes": ["Local fields, which are strong in a molecule or a molecular ion, would lower the index most along its bonds, and can halve the birefringence.", "Coordinates of k are in the reciprocal axes of the conventional cell.", "The remaining notes are on the crystal's structure and ground state.", "The gap in r²SCAN is typically 20 to 30% too narrow, by our tests."], "structure": {"cell": {"a": 6.193, "c": 7.2}, "sites": [["Rb", "1a", 0, 0, 0], ["K", "1b", 0, 0, 0.5], ["K", "2d", "1/3", "2/3", 0.3639], ["Se", "2d", "1/3", "2/3", 0.8223], ["O", "6g", 0.1292, 0.3915, 0.7212]], "relaxed_in": "r²SCAN", "starting_structure": "a calculated one, made by putting other elements into a structure from the Materials Project or the Crystallography Open Database and relaxing it with the learned potential PET-OMat"}, "values": {"refractive_index_at_long_wavelengths": 1.63, "electronic_permittivity": 2.66, "refractive_index_at_589_nm": 1.65, "refractive_index_at_589_nm_by_polarisation": {"across c": 1.69, "along c": 1.58}, "birefringence_at_long_wavelengths": 0.094, "birefringence_at_589_nm": 0.102, "abbe_number": 42, "onset_of_direct_absorption_at_1_per_μm_eV": 5.89, "onset_above_band_gap_eV": 0.21, "onset_of_direct_absorption_at_10_per_μm_eV": 6.02, "direct_absorption_at_589_nm_per_μm": 0, "efficiency_of_an_ideal_solar_cell_0.5_μm_thick_by_direct_absorption_percent": 0.0}, "ground_state": {"method": "r²SCAN", "program": "dft", "energy_above_hull_meV_per_atom": 11, "magnetic_order": "none"}, "notes_on_the_results": {"notes": ["Every transition is moved up by 0.94 eV, which makes the least direct gap 5.89 eV, as in HSE06. The band gap in HSE06 is 5.67 eV, and without phonons nothing is absorbed between the two.", "The transition across r²SCAN's least direct gap, at a point near k = (0.66, −0.33, 0.19), is weak: its Kane energy 2|p|²/m is 0.74 eV, as a mean over polarisations (1.1 across c and 0.00 along c). That is summed over the 2 transitions within about 0.03 eV of the lowest. The first transition at that point whose mean Kane energy is 1 eV or more lies 0.81 eV higher.", "Some polarisation reaches 1 per μm at 5.89 eV, and at 6.00 eV all of them do, a spread of 0.11 eV. By axis, it is first reached at 5.89 eV across c and 6.00 eV along c.", "Up to 13 eV, the mean ε₂, smoothed by 0.1 eV, has 5 peaks, of which the lowest in energy and the most prominent are 2.3 at 6.5 eV, 2.4 at 8.0 eV, 3.7 at 10.8 eV and 2.7 at 12.2 eV.", "The onsets share the error of HSE06's gap. In our tests on crystals other than halides to which it gave 4 to 6 eV, HSE06 missed 14 measured band gaps by 0.4 eV on average, nearly always too narrow, and 28 edges of absorption by as much, either way."]}, "run_times": {"this_property": ["HSE06 single point with band energies (12 atoms, 3×3×3 k-mesh, bands at 6 k-points): 17 s on 16 vCPUs (Intel Xeon).", "r²SCAN single point with independent-particle optics (12 atoms, 81 k-points, 99 bands, k·p interpolation between the k-points): 28 s on 4 vCPUs (AMD EPYC).", "r²SCAN single point with independent-particle optics (12 atoms, 81 k-points, 1 k-point for the optics, 28 empty bands): 10 s on 4 vCPUs (AMD EPYC).", "Together these used 7.1 vCPU-minutes."]}}